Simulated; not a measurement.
{"material": "Ag(001) on MoSi₂(001) (molybdenum disilicide structure)", "family": "metal films on silicides and a germanide", "design": {"metal": "Ag(001)", "substrate": "MoSi2(001)"}, "interface": "Ag(001) on MoSi₂(001) (molybdenum disilicide structure)", "metal_structure": "fcc", "model": "A clean film on a clean face, at 0 K. It is strained to a common cell with at least six of its atoms to a layer, and never to a smaller one or a multiple of that, even where the two lattices match, so it usually meets the face at many different sites. The work of adhesion is the work to part them, or twice the metal's surface energy if that is less. The contact angle follows from it by the Young–Dupré equation.", "method": "r²SCAN+rVV10 with PAW at 450 eV, in the DFT code. The learned potential PET-MAD searched for the face's reconstruction and the film's placing, and DFT relaxed the lowest that it found, with the ceramic's lower half held and the film's outer layers rigid. There is no dipole correction. Each material's crystal and surface energy, and an insulator's band edges, were calculated once beforehand, and aren't among this design's timed runs.", "check_against_measurements": {"summary": "No measurement of wetting was found for these crystals, so the values are unchecked. On insulating oxides and halides, the same method's changes were 0.73 J/m² off, against 0.84 for predicting none.", "properties": {}}, "work_of_adhesion_J_per_m2": 2.24, "work_to_part_J_per_m2": 2.24, "work_to_part_before_sides_relax_J_per_m2": 2.38, "work_to_part_by_PET_MAD_J_per_m2": 1.62, "given_back_as_sides_relax_J_per_m2": {"film": 0.1, "ceramic": 0.04}, "contact_angle_degrees": 43, "metal_surface_energy_J_per_m2": 1.29, "ceramic_surface_energy_mean_of_both_faces_J_per_m2": 2.74, "first_layer_above_highest_ceramic_atom_angstrom": 1.98, "first_layer_to_nearest_ceramic_atom": {"Ag–Si": {"least_angstrom": 2.43, "mean_angstrom": 2.52, "film_atoms": 11, "film_atoms_near_the_least": 11, "near_means_within_angstrom": 0.35}, "Ag–Mo": {"least_angstrom": 3.17, "mean_angstrom": 3.49, "film_atoms": 11, "film_atoms_near_the_least": 7, "near_means_within_angstrom": 0.35}}, "in_the_top_angstrom_of_a_cell_of_the_bare_face": "1 Si", "area_angstrom2": 92.0, "film_principal_strains": [0.0551, -0.0458], "angle_as_laid_between_film_shortest_in_plane_bond_and_face_shortest_repeat_degrees": 16.7, "k_mesh": [3, 3, 1], "crystals": ["MoSi₂ is indexed in I4/mmm, with a = 3.197 Å, c = 7.811 Å, as DFT relaxed it. It started from the Crystallography Open Database's entry 1010282, which PET-MAD relaxed first."], "structure_relaxed_by_PET_MAD": {"cell_angstrom": [[-9.59, 0.0, 0.0], [-3.197, -9.59, 0.0], [0.0, 0.0, 29.485]], "elements": ["Si", "Si", "Si", "Si", "Si", "Si", "Si", "Si", "Si", "Mo", "Mo", "Mo", "Mo", "Mo", "Mo", "Mo", "Mo", "Mo", "Si", "Si", "Si", "Si", "Si", "Si", "Si", "Si", "Si", "Si", "Si", "Si", "Si", "Si", "Si", "Si", "Si", "Si", "Mo", "Mo", "Mo", "Mo", "Mo", "Mo", "Mo", "Mo", "Mo", "Si", "Si", "Si", "Si", "Si", "Si", "Si", "Si", "Si", "Si", "Si", "Si", "Si", "Si", "Si", "Si", "Si", "Si", "Mo", "Mo", "Mo", "Mo", "Mo", "Mo", "Mo", "Mo", "Mo", "Si", "Si", "Si", "Si", "Si", "Si", "Si", "Si", "Si", "Ag", "Ag", "Ag", "Ag", "Ag", "Ag", "Ag", "Ag", "Ag", "Ag", "Ag", "Ag", "Ag", "Ag", "Ag", "Ag", "Ag", "Ag", "Ag", "Ag", "Ag", "Ag", "Ag", "Ag", "Ag", "Ag", "Ag", "Ag", "Ag", "Ag", "Ag", "Ag", "Ag", "Ag", "Ag", "Ag", "Ag", "Ag", "Ag", "Ag", "Ag", "Ag", "Ag", "Ag"], "positions_angstrom": [[-7.992, -4.795, 5.5], [-7.992, -1.598, 5.5], [-4.795, -4.795, 5.5], [-4.795, -1.598, 5.5], [-7.992, -7.992, 5.5], [-1.598, -4.795, 5.5], [-1.598, -1.598, 5.5], [-4.795, -7.992, 5.5], [-11.188, -7.992, 5.5], [-9.59, -6.393, 6.724], [-9.59, -3.196, 6.724], [-6.393, -6.393, 6.724], [-6.393, -3.196, 6.724], [-9.59, -9.59, 6.724], [-3.197, -6.393, 6.724], [-3.197, -3.196, 6.724], [-6.393, -9.59, 6.724], [-3.197, -9.59, 6.724], [-7.992, -4.795, 8.0], [-7.992, -1.598, 8.0], [-4.795, -4.795, 8.0], [-4.795, -1.598, 8.0], [-7.992, -7.992, 8.0], [-11.188, -4.795, 8.0], [-1.598, -1.598, 8.0], [-4.795, -7.992, 8.0], [-11.188, -7.992, 8.0], [-9.59, -6.393, 9.302], [-9.59, -3.196, 9.302], [-6.393, -6.393, 9.302], [-6.393, -3.196, 9.302], [-9.59, -9.59, 9.302], [-3.196, -6.393, 9.302], [-3.196, -3.196, 9.302], [-6.393, -9.59, 9.302], [-12.787, -9.59, 9.302], [-7.992, -4.795, 10.603], [-7.992, -1.598, 10.603], [-4.795, -4.795, 10.603], [-4.795, -1.598, 10.603], [-7.992, -7.992, 10.603], [-1.598, -4.795, 10.603], [-1.598, -1.598, 10.603], [-4.795, -7.992, 10.603], [-11.188, -7.992, 10.603], [-9.591, -6.392, 11.894], [-9.589, -3.197, 11.889], [-6.394, -6.394, 11.89], [-6.392, -3.194, 11.887], [-9.59, -9.589, 11.893], [-3.198, -6.392, 11.887], [-3.196, -3.193, 11.878], [-6.394, -9.591, 11.88], [-12.789, -9.59, 11.885], [-7.994, -4.794, 13.19], [-7.99, -1.597, 13.183], [-4.801, -4.788, 13.174], [-4.802, -1.59, 13.186], [-7.995, -7.984, 13.188], [-11.184, -4.802, 13.185], [-1.589, -1.604, 13.182], [-4.791, -7.995, 13.18], [-11.187, -7.994, 13.186], [-9.597, -6.394, 14.496], [-9.577, -3.19, 14.484], [-6.385, -6.404, 14.471], [-6.376, -3.184, 14.471], [-6.402, -0.002, 14.49], [-3.211, -6.382, 14.465], [-3.186, -3.184, 14.444], [-3.198, -0.011, 14.453], [-9.606, -0.008, 14.468], [-7.923, -4.778, 15.697], [-7.996, -1.597, 15.715], [-4.732, -4.73, 15.699], [-4.726, -1.616, 15.765], [-7.956, -8.057, 15.708], [-11.217, -4.73, 15.708], [-1.645, -1.588, 15.764], [-4.84, -8.054, 15.723], [-11.282, -8.008, 15.691], [-15.684, -3.98, 17.662], [-12.463, -3.085, 17.589], [-9.532, -2.033, 17.715], [-16.005, -1.249, 17.71], [-16.919, -6.971, 17.818], [-14.207, -6.377, 17.664], [-11.478, -5.831, 17.89], [-18.507, -4.704, 17.913], [-13.0, -0.194, 17.589], [-12.954, -8.876, 17.638], [-19.453, -8.102, 17.661], [-17.184, -2.927, 19.834], [-14.191, -2.095, 19.763], [-11.276, -1.158, 19.776], [-8.206, -0.271, 19.786], [-19.114, -6.46, 19.967], [-16.18, -5.505, 19.98], [-13.363, -4.698, 19.826], [-10.552, -3.796, 19.896], [-18.045, -9.037, 19.843], [-15.218, -8.125, 19.804], [-12.436, -7.327, 19.959], [-15.185, -3.804, 21.948], [-12.278, -2.932, 21.948], [-9.372, -2.06, 21.948], [-16.056, -1.188, 21.948], [-17.219, -7.291, 21.948], [-14.313, -6.419, 21.948], [-11.407, -5.547, 21.948], [-18.091, -4.676, 21.948], [-13.15, -0.316, 21.948], [-13.441, -9.035, 21.948], [-20.125, -8.163, 21.948], [-17.074, -2.932, 23.985], [-14.168, -2.06, 23.985], [-11.261, -1.188, 23.985], [-8.355, -0.316, 23.985], [-19.108, -6.419, 23.985], [-16.202, -5.547, 23.985], [-13.296, -4.676, 23.985], [-10.39, -3.804, 23.985], [-18.236, -9.035, 23.985], [-15.33, -8.163, 23.985], [-12.424, -7.291, 23.985]]}, "structure_relaxed_by_DFT": {"cell_angstrom": [[-9.59, 0.0, 0.0], [-3.197, -9.59, 0.0], [0.0, 0.0, 29.485]], "elements": ["Si", "Si", "Si", "Si", "Si", "Si", "Si", "Si", "Si", "Mo", "Mo", "Mo", "Mo", "Mo", "Mo", "Mo", "Mo", "Mo", "Si", "Si", "Si", "Si", "Si", "Si", "Si", "Si", "Si", "Si", "Si", "Si", "Si", "Si", "Si", "Si", "Si", "Si", "Mo", "Mo", "Mo", "Mo", "Mo", "Mo", "Mo", "Mo", "Mo", "Si", "Si", "Si", "Si", "Si", "Si", "Si", "Si", "Si", "Si", "Si", "Si", "Si", "Si", "Si", "Si", "Si", "Si", "Mo", "Mo", "Mo", "Mo", "Mo", "Mo", "Mo", "Mo", "Mo", "Si", "Si", "Si", "Si", "Si", "Si", "Si", "Si", "Si", "Ag", "Ag", "Ag", "Ag", "Ag", "Ag", "Ag", "Ag", "Ag", "Ag", "Ag", "Ag", "Ag", "Ag", "Ag", "Ag", "Ag", "Ag", "Ag", "Ag", "Ag", "Ag", "Ag", "Ag", "Ag", "Ag", "Ag", "Ag", "Ag", "Ag", "Ag", "Ag", "Ag", "Ag", "Ag", "Ag", "Ag", "Ag", "Ag", "Ag", "Ag", "Ag", "Ag", "Ag"], "positions_angstrom": [[-7.992, -4.795, 5.5], [-7.992, -1.598, 5.5], [-4.795, -4.795, 5.5], [-4.795, -1.598, 5.5], [-7.992, -7.992, 5.5], [-1.598, -4.795, 5.5], [-1.598, -1.598, 5.5], [-4.795, -7.992, 5.5], [-11.188, -7.992, 5.5], [-9.59, -6.393, 6.724], [-9.59, -3.196, 6.724], [-6.393, -6.393, 6.724], [-6.393, -3.196, 6.724], [-9.59, -9.59, 6.724], [-3.197, -6.393, 6.724], [-3.197, -3.196, 6.724], [-6.393, -9.59, 6.724], [-3.197, -9.59, 6.724], [-7.992, -4.795, 8.0], [-7.992, -1.598, 8.0], [-4.795, -4.795, 8.0], [-4.795, -1.598, 8.0], [-7.992, -7.992, 8.0], [-11.188, -4.795, 8.0], [-1.598, -1.598, 8.0], [-4.795, -7.992, 8.0], [-11.188, -7.992, 8.0], [-9.59, -6.393, 9.302], [-9.59, -3.196, 9.302], [-6.393, -6.393, 9.302], [-6.393, -3.196, 9.302], [-9.59, -9.59, 9.302], [-3.196, -6.393, 9.302], [-3.196, -3.196, 9.302], [-6.393, -9.59, 9.302], [-12.787, -9.59, 9.302], [-7.992, -4.795, 10.603], [-7.992, -1.598, 10.603], [-4.795, -4.795, 10.603], [-4.795, -1.598, 10.603], [-7.992, -7.992, 10.603], [-1.598, -4.795, 10.603], [-1.598, -1.598, 10.603], [-4.795, -7.992, 10.603], [-11.188, -7.992, 10.603], [-9.592, -6.392, 11.906], [-9.591, -3.198, 11.9], [-6.398, -6.396, 11.902], [-6.394, -3.198, 11.897], [-9.591, -9.59, 11.9], [-3.2, -6.393, 11.898], [-3.196, -3.195, 11.889], [-6.397, -9.592, 11.891], [-12.792, -9.589, 11.893], [-8.002, -4.794, 13.215], [-7.994, -1.601, 13.204], [-4.808, -4.79, 13.197], [-4.805, -1.593, 13.208], [-7.999, -7.982, 13.212], [-11.189, -4.805, 13.206], [-1.595, -1.604, 13.206], [-4.799, -7.995, 13.202], [-11.184, -7.996, 13.203], [-9.606, -6.394, 14.503], [-9.58, -3.182, 14.497], [-6.395, -6.405, 14.492], [-6.372, -3.192, 14.491], [-6.409, -0.012, 14.501], [-3.221, -6.39, 14.478], [-3.184, -3.182, 14.468], [-3.211, -0.015, 14.479], [-9.618, -0.005, 14.48], [-7.94, -4.761, 15.715], [-8.002, -1.591, 15.725], [-4.74, -4.739, 15.697], [-4.738, -1.623, 15.782], [-7.99, -8.065, 15.721], [-11.224, -4.732, 15.708], [-1.642, -1.567, 15.788], [-4.851, -8.069, 15.729], [-11.283, -8.023, 15.686], [-15.461, -3.88, 17.75], [-12.378, -3.041, 17.63], [-9.498, -2.086, 17.727], [-16.02, -1.197, 17.716], [-16.983, -7.147, 17.91], [-14.224, -6.4, 17.666], [-11.418, -5.671, 17.957], [-18.256, -4.706, 18.049], [-13.018, -0.26, 17.629], [-13.01, -8.924, 17.646], [-19.648, -8.076, 17.783], [-17.089, -2.896, 19.863], [-14.146, -2.074, 19.746], [-11.263, -1.172, 19.758], [-8.267, -0.298, 19.794], [-19.095, -6.451, 19.979], [-16.155, -5.519, 19.931], [-13.352, -4.686, 19.81], [-10.494, -3.786, 19.885], [-18.076, -9.048, 19.842], [-15.191, -8.151, 19.802], [-12.41, -7.319, 19.897], [-15.168, -3.802, 21.884], [-12.262, -2.93, 21.884], [-9.356, -2.058, 21.884], [-16.04, -1.186, 21.884], [-17.202, -7.289, 21.884], [-14.296, -6.417, 21.884], [-11.39, -5.546, 21.884], [-18.074, -4.674, 21.884], [-13.134, -0.315, 21.884], [-13.424, -9.033, 21.884], [-20.108, -8.161, 21.884], [-17.057, -2.93, 23.922], [-14.151, -2.058, 23.922], [-11.245, -1.186, 23.922], [-8.339, -0.315, 23.922], [-19.091, -6.417, 23.922], [-16.185, -5.546, 23.922], [-13.279, -4.674, 23.922], [-10.373, -3.802, 23.922], [-18.219, -9.033, 23.922], [-15.313, -8.161, 23.922], [-12.407, -7.289, 23.922]]}, "run_times": ["search of a film's placings with PET-MAD (125 atoms): 123 s on 16 vCPUs (AMD EPYC).", "r²SCAN+rVV10 relaxation of a slab, 5 runs (44 to 125 atoms): 69 to 449 s each on 16 vCPUs (AMD EPYC, Intel Xeon)."]}